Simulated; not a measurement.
{"formula": "BaHoCo4O7", "space_group": "Cmc2_1", "property": "electric field gradients and quadrupole couplings", "method": {"name": "r²SCAN+U (U = 2.3 eV on Co)", "program": "our DFT code", "known_error": "In our tests on 74 crystals, none a known magnet or with a U, 83 quadrupole couplings lay typically 10% from the measured ones, but small ones can be far off, and in four salts with nearly degenerate d orbitals Fe's Mössbauer splittings were mostly 1.6 to 3 times too large."}, "notes": ["The gradients are for atoms at rest. Vzz is the tensor's principal value of largest size. A coupling is the size of eQVzz/h, for the isotope's tabulated quadrupole moment Q (Stone, IAEA, INDC(NDS)-0833, 2021). A site's number counts its element's sites in the structure's order.", "The gradients are those of the magnetic state, whose order, uneven filling of the orbitals or slight distortion can give a site a gradient or an asymmetry that the structure's symmetry forbids. Where it makes a site's atoms differ, the largest is given. An NQR line leaves out the hyperfine field of that order, which would split it.", "Any hyperfine field from the 4f moments of Ho is left out.", "The remaining notes are on the crystal's structure and ground state.", "Ho is calculated as trivalent, with its 4f electrons held in the core, so their moment and levels are left out. Its PAW file is pslibrary's, regenerated with an added f projector that was set by agreement with VASP.", "In our tests on oxides, the gap in r²SCAN with a U missed measured ones by 0.5 eV on average, and was about as often too wide as too narrow.", "r²SCAN+U can choose the wrong magnetic order, or give one to a crystal that really has none.", "With a U, an order of the d orbitals can distort a crystal far more than it really does."], "caution": "Some of these results are doubtful; see the notes after them.", "structure": {"cell": {"a": 6.321, "b": 10.917, "c": 10.273}, "sites": [["Ba", "4a", 0, 0.1819, 0], ["Ho", "4a", 0, 0.1539, 0.3688], ["Co", "4a", 0, 0.3405, 0.6764], ["Co", "4a", 0, 0.4987, 0.4384], ["Co", "8b", 0.2454, 0.0977, 0.6914], ["O", "4a", 0, 0.0311, 0.7809], ["O", "4a", 0, 0.3348, 0.4848], ["O", "4a", 0, 0.4924, 0.2552], ["O", "8b", 0.2311, 0.4117, 0.0008], ["O", "8b", 0.2346, 0.2287, 0.2307]], "relaxed_in": "r²SCAN+U (U = 2.3 eV on Co)", "starting_structure": "a calculated one from the Materials Project"}, "values": {"sites": {"Ba": {"Vzz_1e21_V_per_m2": -12.3, "asymmetry": 0.59, "isotope": "137Ba", "quadrupole_coupling_size_MHz": 70.3, "highest_NQR_line_MHz": 37.2}, "Ho": {"Vzz_1e21_V_per_m2": null}, "Co1": {"Vzz_1e21_V_per_m2": 4.75, "asymmetry": 0.3, "Vzz_axis": "at 61° to its shortest bond (to O)", "isotope": "59Co", "quadrupole_coupling_size_MHz": 48.3, "highest_NQR_line_MHz": 10.3}, "Co2": {"Vzz_1e21_V_per_m2": 16.3, "asymmetry": 0.06, "Vzz_axis": "at 49° to its shortest bond (to O)", "isotope": "59Co", "quadrupole_coupling_size_MHz": 165, "highest_NQR_line_MHz": 35.4}, "Co3": {"Vzz_1e21_V_per_m2": 2.96, "asymmetry": 0.47, "Vzz_axis": "at 45° to its shortest bond (to O)", "isotope": "59Co", "quadrupole_coupling_size_MHz": 30.0, "highest_NQR_line_MHz": 6.29}, "O1": {"Vzz_1e21_V_per_m2": -2.9, "asymmetry": 0.6, "isotope": "17O", "quadrupole_coupling_size_MHz": 1.8, "highest_NQR_line_MHz": 0.507}, "O2": {"Vzz_1e21_V_per_m2": -3.34, "asymmetry": 0.79, "isotope": "17O", "quadrupole_coupling_size_MHz": 2.07, "highest_NQR_line_MHz": 0.567}, "O3": {"Vzz_1e21_V_per_m2": -1.95, "asymmetry": 0.94, "isotope": "17O", "quadrupole_coupling_size_MHz": 1.21, "highest_NQR_line_MHz": 0.322}, "O4": {"Vzz_1e21_V_per_m2": 3.47, "asymmetry": 0.12, "isotope": "17O", "quadrupole_coupling_size_MHz": 2.14, "highest_NQR_line_MHz": 0.642}, "O5": {"Vzz_1e21_V_per_m2": 2.62, "asymmetry": 0.98, "isotope": "17O", "quadrupole_coupling_size_MHz": 1.62, "highest_NQR_line_MHz": 0.432}}}, "ground_state": {"method": "r²SCAN+U", "program": "our DFT code", "energy_above_hull_meV_per_atom": 9, "magnetic_order_without_4f_moments": "antiferromagnetic"}, "notes_on_the_results": {"notes": ["In 10²¹ V/m², Vzz comes out as +3.73 (asymmetry 0.18) at Ho. That isn't given as a value, since the 4f electrons are frozen as a round shell, which leaves out their own gradient.", "By Löwdin's projections, Co1's d orbitals hold 7.27 electrons, and dxy + dx²−y² − (dxz + dyz)/2 − dz² is +0.05, with z along the axis of Vzz; Co2's d orbitals hold 7.00 electrons, and dxy + dx²−y² − (dxz + dyz)/2 − dz² is +0.63, with z along the axis of Vzz; Co3's d orbitals hold 7.27 electrons, and dxy + dx²−y² − (dxz + dyz)/2 − dz² is +0.05, with z along the axis of Vzz. These counts move charge from anions to cations, so they compare only between sites with like neighbours, and to about 0.03 electron. A positive imbalance makes Vzz more positive, but uneven p orbitals, which aren't counted, often outweigh it.", "Where the asymmetry is near 1, Vzz's sign and axis say little.", "The remaining notes are on the crystal's structure and ground state.", "The crystal's relaxation began in space group P6_3mc with 26 atoms in the primitive cell, and didn't keep that symmetry.", "The electrons with a U may settle in several states, and this is the lowest that a search found in this cell."]}, "run_times": {"this_property": ["Our DFT code, r²SCAN+U single point with electric field gradients (52 atoms, 54 k-points, spin-polarised): 3.8 min on 16 vCPUs (AMD EPYC).", "Our DFT code, r²SCAN+U single point (52 atoms, 54 k-points, spin-polarised): 6.6 min on 16 vCPUs (AMD EPYC).", "Together these used 2.8 vCPU-hours."]}}